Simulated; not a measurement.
{"formula": "NiC8H12S4", "space_group": "P-1", "property": "relaxed structure and formation energy", "method": {"name": "r²SCAN+rVV10", "program": "dft", "known_error": "On molecular and organic crystals with hydrogen in our tests, none with a Hubbard U, it put 14 formation energies 0.1 eV per atom below their measured enthalpies, and made volumes 5% too small, on average. Its competing phases and elements may have used any of our builds. Put on one zero, their energies agreed within 0.13 meV per atom in nine of ten, but about one magnetic run in fifty ended in another state."}, "notes": ["The hull is built from a list of measured and predicted phases of these elements, in the same method. Most of those were relaxed by a learned potential and then loosely by DFT, which in a few left the potential's cell as it was.", "In our tests the cohesive energies of 22 transition metals missed by 0.4 eV per atom on average, and a compound carries its elements' errors in proportion.", "The formation energy leaves out zero-point energy, which matters with so much hydrogen.", "The cohesive energy is relative to free atoms, and not to free molecules.", "An organic compound can lie far above the hull and still keep, since its bonds change only over high barriers.", "A label such as C1 counts that element's sites, in the structure's order.", "Our list of phases has no other structure of this formula, so none was compared."], "caution": "Some of these results are doubtful; see the notes after them.", "values": {"formation_energy_eV_per_atom": -0.111, "energy_above_hull_meV_per_atom": 99, "cohesive_energy_eV_per_atom": 4.39, "band_gap_eV": 0.46, "gap_is_direct": true, "least_direct_gap_eV": 0.46, "density_g_per_cm3": 1.81, "volume_Å3_per_atom": 10.85, "magnetic_order": "none", "dimensions_of_bonding": 0, "is_polar": false, "nearest_neighbours_Å": {"C–H": 1.09, "C–C": 1.39, "C–S": 1.7, "Ni–S": 2.11}, "neighbours": {"Ni": "4 S (2 at 2.11 and 2 at 2.12 Å) [NiS₄ square]", "C1 and C2": "2 C at 1.39 to 1.49 Å (122° apart) and 1 S at 1.70 Å", "C3 and C4": "3 H at 1.09 to 1.10 Å and 1 C at 1.49 Å", "H1, H2, H3, H4, H5 and H6": "1 C at 1.09 to 1.10 Å", "S1 and S2": "1 C at 1.70 Å and 1 Ni at 2.11 to 2.12 Å (C–S–Ni 105 to 106°)"}, "lowest_mixture_of_other_formulas": [{"formula": "CH4", "space_group": "I-43m", "share_of_atoms": 0.6, "formation_energy_eV_per_atom": -0.258, "structure_is_from": "the Materials Project"}, {"formula": "C", "share_of_atoms": 0.2}, {"formula": "NiS2", "space_group": "Pa-3", "share_of_atoms": 0.12, "formation_energy_eV_per_atom": -0.46, "structure_is_from": "the Materials Project"}, {"formula": "S", "share_of_atoms": 0.08}], "energy_above_that_mixture_meV_per_atom": 99}, "measured": ["Measured at 213 K: a = 7.039 Å, b = 7.124 Å, c = 7.415 Å, α = 114.70°, β = 117.39° and γ = 92.29° (Inorganic Chemistry, 2001; COD 4320069). The relaxed volume is 5.6% smaller. In the measured cell, the relaxed fractional coordinates put every atom but H within 0.07 Å of its measured place, and every H within 0.22 Å. A measured place of H is often rough, above all where it was found with X-rays, which hardly see H and put it too near the atom that it is bonded to.", "Measured: volume 11.49 Å³/atom (293 K, diffraction)."], "structure": {"cell": {"a": 6.93, "b": 7.078, "c": 7.271, "alpha": 115.79, "beta": 117.19, "gamma": 93}, "sites": [["Ni", "1a", 0, 0, 0], ["C", "2i", 0.108, 0.2447, 0.7846], ["C", "2i", 0.1121, 0.7536, 0.2725], ["C", "2i", 0.2315, 0.3469, 0.7113], ["C", "2i", 0.2371, 0.647, 0.408], ["H", "2i", 0.1336, 0.2718, 0.5146], ["H", "2i", 0.1375, 0.4735, 0.3136], ["H", "2i", 0.2526, 0.524, 0.7914], ["H", "2i", 0.2632, 0.7297, 0.5884], ["H", "2i", 0.3995, 0.3248, 0.767], ["H", "2i", 0.4038, 0.6539, 0.429], ["S", "2i", 0.2403, 0.1227, 0.9431], ["S", "2i", 0.2418, 0.8786, 0.1864]], "relaxed_in": "r²SCAN+rVV10", "before_relaxation": {"source": "a measured one from the Crystallography Open Database", "space_group": "P-1", "cell": {"a": 7.039, "b": 7.124, "c": 7.415, "alpha": 114.7, "beta": 117.39, "gamma": 92.29}, "sites": [["Ni", "1a", 0, 0, 0], ["C", "2i", 0.0991, 0.2411, 0.7808], ["C", "2i", 0.1134, 0.7548, 0.2724], ["C", "2i", 0.2242, 0.3381, 0.7048], ["C", "2i", 0.2418, 0.6455, 0.4056], ["H", "2i", 0.1397, 0.2738, 0.538], ["H", "2i", 0.1555, 0.4985, 0.3289], ["H", "2i", 0.2447, 0.4909, 0.774], ["H", "2i", 0.2705, 0.7199, 0.5614], ["H", "2i", 0.3673, 0.3109, 0.7544], ["H", "2i", 0.3809, 0.6484, 0.4112], ["S", "2i", 0.2326, 0.1146, 0.9347], ["S", "2i", 0.2395, 0.8717, 0.1796]]}}, "notes_on_the_results": {"notes": ["DFT reaches this structure both by itself and after a learned potential has taken the relaxation's first steps. No distortion of lower symmetry was looked for, except any that an order of spins or orbitals brings, so the crystal may be unstable against one.", "With a gap as narrow as this crystal's, r²SCAN+rVV10 can put the wrong valley lowest, as it does in Ge.", "Its volume ends 6% smaller than in the measured structure from which it began. The calculation leaves out thermal and zero-point expansion.", "The strongest bonds, judged by their lengths, form separate NiC₈H₁₂S₄ groups, and the shortest contact between those is H–H at 2.42 Å. Between atoms other than H it is C–C at 3.52 Å.", "The formation energy is relative to ferromagnetic fcc Ni, graphite, H₂ molecules and orthorhombic S₈.", "No lower state came from starting with parallel spins.", "The band gap is direct, at Γ.", "In r²SCAN+rVV10, a gap as narrow as this crystal's is often half the real one, or less."]}, "run_times": {"relaxation_and_ground_state": ["The learned potential PET-OMat, first guess at the structure, which DFT may not use (25 atoms): 16 s on 4 vCPUs (AMD EPYC).", "r²SCAN+rVV10 single point, 7 runs (25 atoms): from 6 s (48 k-points, light settings) to 17 s (150 k-points, spin-polarised) on 16 vCPUs (AMD EPYC), summing to 73 s.", "r²SCAN+rVV10 relaxation, 5 runs (25 atoms): from 10 s (80 k-points, 2 steps) to 24 s (4×4×4 k-mesh, 11 steps) on 16 vCPUs (AMD EPYC), summing to 72 s.", "r²SCAN+rVV10 single point with band energies, 2 runs (25 atoms, 100 k-points): 7 s (bands at 7 k-points) and 13 s (bands at 258 k-points) on 16 vCPUs (AMD EPYC).", "Together these used 45 vCPU-minutes."]}}